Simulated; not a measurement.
{"formula": "Ac2AuIrO8", "space_group": "P-1", "property": "orbital make-up of the electronic states", "method": {"name": "r²SCAN, with Löwdin's projections of the states", "program": "our DFT code", "known_error": "In our tests on 61 crystals, our DFT code and VASP agreed within 0.05 eV on a centre and 1 point on a share nine times in ten, but another choice of orbitals often changes a share by 10 to 60% of itself, and typically moves a centre by 0.1 eV, or by 0.3 for an early metal's d and 0.7 for a metal's p."}, "notes": ["Our DFT code projects the states on free atoms' orbitals, made orthogonal by Löwdin's method, and our own script averages over energy, so counts and shares are approximate.", "A shell's centre is the mean energy of the middle 80% of its filled states, over all its element's atoms, and its marks are the means around their 10% and 90% points. Its count includes its share of the bonds, so a formally empty shell has one too.", "What a shell has below the lowest energy that is counted, as in the 2s bands of N, O and F, is left out, so its count can be short.", "Energies are from the valence-band top, and states are counted down to −12 eV. A shell may have gaps between its marks, so its centre is a mean and needn't be a level. Weight in a distant band can pull a mark far out, and the centre too.", "The shares of the highest filled and the lowest empty state are means over any states that are degenerate with them. Those within 0.3 eV can differ, since a flatter band nearby can outweigh that state.", "The rest of the states lies in shells that aren't named, such as most elements' outer s, or in no orbital, as between the atoms. Most metals' empty p shells aren't projected on, so their neighbours' counts and shares take in part of that weight.", "The d shell of Ac is wide enough to take in part of the neighbours' states, so its weight in the filled states can be too high.", "The f shell of Ac is empty in the free atom, so its count is mixed in from other states, and its weight in the filled states depends much on the projection.", "These states are calculated without spin–orbit coupling, which would split Au 5d and Ir 5d.", "The remaining notes are on the crystal's structure and ground state.", "The magnetic orders were compared without spin–orbit coupling, which is strong on Ir, and can change which is lowest.", "r²SCAN can choose the wrong magnetic order, or give one to a crystal that really has none."], "caution": "The crystal's structure or ground state is in some doubt; see the notes after the results.", "values": {"filled_shells": {"Au 5d": {"electrons_per_atom": 8.7, "centre_eV": -4.31, "lower_mark_eV": -6.2, "upper_mark_eV": -1.3}, "Ac 6d": {"electrons_per_atom": 1.0, "centre_eV": -3.34, "lower_mark_eV": -6.3, "upper_mark_eV": -1.1}, "Ac 5f": {"electrons_per_atom": 0.4, "centre_eV": -2.82, "lower_mark_eV": -6.0, "upper_mark_eV": -0.9}, "Ir 5d": {"electrons_per_atom": 5.9, "centre_eV": -5.56, "lower_mark_eV": -7.0, "upper_mark_eV": -1.0}, "O 2p": {"electrons_per_atom": 4.7, "centre_eV": -2.89, "lower_mark_eV": -6.2, "upper_mark_eV": -0.9}}, "shares_within_0.3_eV_of_the_valence_band_top_percent": {"O 2p": 64, "Ir 5d": 28, "Au 5d": 3, "Ac 6d": 2, "Ac 5f": 1, "the rest": 2}, "shares_within_0.3_eV_of_the_conduction_band_bottom_percent": {"O 2p": 55, "Ir 5d": 37, "Ac 6d": 3, "Ac 5f": 1, "Au 5d": 1, "the rest": 3}, "shares_of_the_highest_filled_state_percent": {"O 2p": 67, "Ir 5d": 28, "Ac 6d": 2, "Au 5d": 1, "Ac 5f": 1, "the rest": 2}, "shares_of_the_lowest_empty_state_percent": {"O 2p": 51, "Ir 5d": 40, "Ac 6d": 4, "Ac 5f": 2, "the rest": 3}}, "structure": {"cell": {"a": 4.452, "b": 5.401, "c": 7.219, "alpha": 84.43, "beta": 87.54, "gamma": 84.28}, "sites": [["Au", "1a", 0, 0, 0], ["Ac", "2i", 0.306, 0.4852, 0.7537], ["Ir", "1b", 0, 0, 0.5], ["O", "2i", 0.2037, 0.0081, 0.7449], ["O", "2i", 0.2, 0.2636, 0.3855], ["O", "2i", 0.2192, 0.6621, 0.0622], ["O", "2i", 0.3065, 0.7654, 0.4377]], "relaxed_in": "r²SCAN", "starting_structure": "a calculated one from the Alexandria database"}, "ground_state": {"method": "r²SCAN", "program": "our DFT code", "energy_above_hull_meV_per_atom": 60, "magnetic_order": "antiferromagnetic"}, "notes_on_the_results": {"notes": ["The remaining notes are on the crystal's structure and ground state.", "Without a U, the gap in r²SCAN of a compound with moments on an open d shell can be several times too narrow."]}, "run_times": {"this_property": ["Our DFT code, r²SCAN single point with density of states (24 atoms, 96 k-points, 616-point k-mesh for the density of states, spin-polarised): 29 min on 16 vCPUs (Intel Xeon)."]}}